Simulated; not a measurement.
{"series": "Responses to fields and strains: Hf0.75Zr0.25O2 with n Mg on cation sites and n anion vacancies, in a cell of 32 formula units, stress-free", "what_changes": "the number n", "about": "These values are gathered from the members' own records, and the series may have further members that aren't given here. A pair of members is compared in the methods that have both. The methods disagree on it if two put it in opposite orders, each by more than any stated margin, and it's otherwise too close to tell if one is within that margin. Signs are counted likewise. A percentage is null where the mean size is within the margin. Agreement between methods doesn't show that they're right.", "quantities": [{"quantity": "the polar phase's mean static permittivity", "methods_and_checks": ["DFT, for one domain at 0 K, from structures that the learned potential PET-MAD proposed. Each functional has its own relaxations. Against measurements, the static permittivity of stress-free cells in r²SCAN+rVV10 had errors of −31 to +145% (8 values) in HfO2 and its alloys and −11 to +27% (6 values) in ZrO2 and its alloys."], "members": [{"member": "n = 0 (Hf24Zr8O64)", "r²SCAN+rVV10": 21.9, "r²SCAN": 22.6, "PBEsol": 23.2, "LDA": 21.9, "HSE06": 21.7}, {"member": "n = 1 (Hf23Zr8MgO63)", "r²SCAN+rVV10": 21.7, "r²SCAN": 22.4, "PBEsol": 23.0, "LDA": 21.8, "HSE06": 21.6}, {"member": "n = 2 (Hf23Zr7Mg2O62)", "r²SCAN+rVV10": 21.6, "r²SCAN": 22.1, "PBEsol": 22.8, "LDA": 21.9, "HSE06": 21.3}], "agreement": {"margin": 0.2, "all methods": {"on_each_member's_sign": {"agree": 3, "disagree": 0}, "on_each_pair's_order": {"agree": 0, "disagree": 0, "too_close_to_tell": 3}}, "r²SCAN against r²SCAN+rVV10": {"on_each_member's_sign": {"agree": 3, "disagree": 0}, "on_each_pair's_order": {"agree": 1, "disagree": 0, "too_close_to_tell": 2}, "mean_difference": 0.633, "mean_absolute_difference_as_percent_of_the_mean_size": 2.9, "mean_absolute_difference_in_changes_between_members_as_percent_of_their_mean_size": null}, "PBEsol against r²SCAN+rVV10": {"on_each_member's_sign": {"agree": 3, "disagree": 0}, "on_each_pair's_order": {"agree": 1, "disagree": 0, "too_close_to_tell": 2}, "mean_difference": 1.27, "mean_absolute_difference_as_percent_of_the_mean_size": 5.8, "mean_absolute_difference_in_changes_between_members_as_percent_of_their_mean_size": null}, "LDA against r²SCAN+rVV10": {"on_each_member's_sign": {"agree": 3, "disagree": 0}, "on_each_pair's_order": {"agree": 0, "disagree": 0, "too_close_to_tell": 3}, "mean_difference": 0.133, "mean_absolute_difference_as_percent_of_the_mean_size": 0.6, "mean_absolute_difference_in_changes_between_members_as_percent_of_their_mean_size": null}, "HSE06 against r²SCAN+rVV10": {"on_each_member's_sign": {"agree": 3, "disagree": 0}, "on_each_pair's_order": {"agree": 1, "disagree": 0, "too_close_to_tell": 2}, "mean_difference": -0.2, "mean_absolute_difference_as_percent_of_the_mean_size": 0.9, "mean_absolute_difference_in_changes_between_members_as_percent_of_their_mean_size": null}}}, {"quantity": "the polar phase's e33, in C/m²", "methods_and_checks": ["DFT, for one domain at 0 K, from structures that the learned potential PET-MAD proposed. Each functional has its own relaxations. Signs are for an axis along the polarisation, as counted from the fluorite structure. This quantity wasn't checked against measurements in HfO2 or ZrO2."], "members": [{"member": "n = 0 (Hf24Zr8O64)", "r²SCAN+rVV10": -1.46, "r²SCAN": -1.32, "PBEsol": -1.39, "LDA": -1.54, "HSE06": -1.32}, {"member": "n = 1 (Hf23Zr8MgO63)", "r²SCAN+rVV10": -1.29, "r²SCAN": -1.18, "PBEsol": -1.23, "LDA": -1.39, "HSE06": -1.19}, {"member": "n = 2 (Hf23Zr7Mg2O62)", "r²SCAN": -0.75, "PBEsol": -0.82, "LDA": -0.93, "HSE06": -0.75}]}, {"quantity": "the polar phase's d33 with its plane clamped, in pm/V", "methods_and_checks": ["DFT, for one domain at 0 K, from structures that the learned potential PET-MAD proposed. Each functional has its own relaxations. Signs are for an axis along the polarisation, as counted from the fluorite structure. This quantity wasn't checked against measurements in HfO2 or ZrO2."], "members": [{"member": "n = 0 (Hf24Zr8O64)", "r²SCAN+rVV10": -3.64, "r²SCAN": -3.28, "PBEsol": -3.61, "LDA": -3.89, "HSE06": -3.21}, {"member": "n = 1 (Hf23Zr8MgO63)", "r²SCAN+rVV10": -3.27, "r²SCAN": -2.98, "PBEsol": -3.26, "LDA": -3.53, "HSE06": -2.95}, {"member": "n = 2 (Hf23Zr7Mg2O62)", "r²SCAN": -1.89, "PBEsol": -2.13, "LDA": -2.31, "HSE06": -1.86}]}, {"quantity": "the tetragonal phase's mean static permittivity", "methods_and_checks": ["DFT, for one domain at 0 K, from structures that the learned potential PET-MAD proposed. Each functional has its own relaxations. Against measurements, the static permittivity of stress-free cells in r²SCAN+rVV10 had errors of −31 to +145% (8 values) in HfO2 and its alloys and −11 to +27% (6 values) in ZrO2 and its alloys."], "members": [{"member": "n = 0 (Hf24Zr8O64)", "r²SCAN+rVV10": 68.9, "r²SCAN": 96.3, "PBEsol": 72.9, "LDA": 50.6, "HSE06": 71.1}, {"member": "n = 1 (Hf23Zr8MgO63)", "r²SCAN+rVV10": 64.9, "r²SCAN": 94.1, "PBEsol": 73.5, "LDA": 48.3, "HSE06": 78.9}, {"member": "n = 2 (Hf23Zr7Mg2O62)", "note": "In every method the tetragonal cell has distorted with the cell's own period, and only 49 to 53% of the Hf and Zr that could have eight bonds keep them. That can halve its permittivity.", "r²SCAN+rVV10": 29.0, "r²SCAN": 30.2, "PBEsol": 31.3, "LDA": 28.8, "HSE06": 29.3}], "agreement": {"margin": 0.5, "all methods": {"on_each_member's_sign": {"agree": 3, "disagree": 0}, "on_each_pair's_order": {"agree": 2, "disagree": 1}}, "r²SCAN against r²SCAN+rVV10": {"on_each_member's_sign": {"agree": 3, "disagree": 0}, "on_each_pair's_order": {"agree": 3, "disagree": 0}, "mean_difference": 19.3, "mean_absolute_difference_as_percent_of_the_mean_size": 35.5, "mean_absolute_difference_in_changes_between_members_as_percent_of_their_mean_size": 70.2}, "PBEsol against r²SCAN+rVV10": {"on_each_member's_sign": {"agree": 3, "disagree": 0}, "on_each_pair's_order": {"agree": 2, "disagree": 1}, "mean_difference": 4.97, "mean_absolute_difference_as_percent_of_the_mean_size": 9.2, "mean_absolute_difference_in_changes_between_members_as_percent_of_their_mean_size": 15.8}, "LDA against r²SCAN+rVV10": {"on_each_member's_sign": {"agree": 3, "disagree": 0}, "on_each_pair's_order": {"agree": 3, "disagree": 0}, "mean_difference": -11.7, "mean_absolute_difference_as_percent_of_the_mean_size": 21.6, "mean_absolute_difference_in_changes_between_members_as_percent_of_their_mean_size": 45.4}, "HSE06 against r²SCAN+rVV10": {"on_each_member's_sign": {"agree": 3, "disagree": 0}, "on_each_pair's_order": {"agree": 2, "disagree": 1}, "mean_difference": 5.5, "mean_absolute_difference_as_percent_of_the_mean_size": 10.1, "mean_absolute_difference_in_changes_between_members_as_percent_of_their_mean_size": 34.3}}}, {"quantity": "the monoclinic phase's mean static permittivity", "methods_and_checks": ["DFT, for one domain at 0 K, from structures that the learned potential PET-MAD proposed. Each functional has its own relaxations. Against measurements, the static permittivity of stress-free cells in r²SCAN+rVV10 had errors of −31 to +145% (8 values) in HfO2 and its alloys and −11 to +27% (6 values) in ZrO2 and its alloys."], "members": [{"member": "n = 0 (Hf24Zr8O64)", "r²SCAN+rVV10": 17.9, "r²SCAN": 18.2, "PBEsol": 18.8, "LDA": 18.0, "HSE06": 17.5}, {"member": "n = 1 (Hf23Zr8MgO63)", "r²SCAN+rVV10": 17.5, "r²SCAN": 17.8, "PBEsol": 18.4, "LDA": 17.5, "HSE06": 17.2}, {"member": "n = 2 (Hf23Zr7Mg2O62)", "r²SCAN+rVV10": 17.0, "r²SCAN": 17.4, "PBEsol": 17.9, "LDA": 17.1, "HSE06": 16.8}], "agreement": {"margin": 0.2, "all methods": {"on_each_member's_sign": {"agree": 3, "disagree": 0}, "on_each_pair's_order": {"agree": 3, "disagree": 0}}, "r²SCAN against r²SCAN+rVV10": {"on_each_member's_sign": {"agree": 3, "disagree": 0}, "on_each_pair's_order": {"agree": 3, "disagree": 0}, "mean_difference": 0.333, "mean_absolute_difference_as_percent_of_the_mean_size": 1.9, "mean_absolute_difference_in_changes_between_members_as_percent_of_their_mean_size": 11.1}, "PBEsol against r²SCAN+rVV10": {"on_each_member's_sign": {"agree": 3, "disagree": 0}, "on_each_pair's_order": {"agree": 3, "disagree": 0}, "mean_difference": 0.9, "mean_absolute_difference_as_percent_of_the_mean_size": 5.2, "mean_absolute_difference_in_changes_between_members_as_percent_of_their_mean_size": 0.0}, "LDA against r²SCAN+rVV10": {"on_each_member's_sign": {"agree": 3, "disagree": 0}, "on_each_pair's_order": {"agree": 3, "disagree": 0}, "mean_difference": 0.0667, "mean_absolute_difference_as_percent_of_the_mean_size": 0.4, "mean_absolute_difference_in_changes_between_members_as_percent_of_their_mean_size": 11.1}, "HSE06 against r²SCAN+rVV10": {"on_each_member's_sign": {"agree": 3, "disagree": 0}, "on_each_pair's_order": {"agree": 3, "disagree": 0}, "mean_difference": -0.3, "mean_absolute_difference_as_percent_of_the_mean_size": 1.7, "mean_absolute_difference_in_changes_between_members_as_percent_of_their_mean_size": 22.2}}}]}